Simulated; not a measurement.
{"what": "Modifying a surface, as before an etch: added F, on bare W(100)", "coverage": "4 F atoms in the cell, which is 5.0 per nm², or 1/2 for each (1×1) cell of the unreconstructed face", "series": "The coverage changes, through 1, 2, 4, 6, 8, 12, 16 and 24 in the cell.", "method": "Plane-wave PAW DFT in our DFT code, with a smooth cutoff centred on 570 eV, a shifted 4×4 mesh, a dipole correction, and Gaussian smearing of 0.2 eV, extrapolated to zero. Slabs and gases were relaxed in r²SCAN+rVV10. RPBE and rev-vdW-DF2 are single points on the r²SCAN+rVV10 structures and lattice, and of those only rev-vdW-DF2 has dispersion. The cell keeps the untreated lattice, so a modified layer can be strained. Energies have no zero-point, thermal or spin–orbit terms, and none is a barrier. Each slab's energy had a search for lower electronic states, spin-polarised ones included. Each gas is the lowest of a few shapes, in each functional's own lowest spin, which needn't be the measured ground state.", "starting_surface": "W₅₆, over 80.0 Å². The slab was cut from the bulk crystal, with 7 atomic layers. The lowest 2 are held at the bulk's places.", "search": "Basin hopping with short anneals, on the learned potentials PET-MAD-XS and PET-MAD-S (1.6), which have no spin, tried 7,313 structures, with the added atoms on the surface, in its bonds and beneath it. The surface's own atoms could move, but none was added or lost. A structure didn't count if a molecule had come off, if two like added atoms had bonded, if one lay among the held atoms, or if it stood over 6 Å above the starting top. DFT calculated 8 of them and relaxed 8, with PET-MAD-S choosing the optimiser's steps. 8 others went uncalculated, for want of time. The lowest in this cell needn't be the real surface's form, nor one that it can reach.", "known_errors": "This kind's check against measurements passed for structures, and missed for energies and levels. In r²SCAN+rVV10, 25 bond lengths of adatoms on metals, Si and Ge were off by a mean 1.3% (0.03 Å), and the commonest site was right in all 30 layers, though for I on Ni(100) the lowest structure was a rebuilt one, and not the measured overlayer. It overbound H, O, Cl and I on metals by a mean 12% of the bond to the free atom (0.41 eV in 14 cases, against a mark of 8%), and by 28% in the four with a halogen. On those 14, rev-vdW-DF2 erred by 12% and RPBE by 5%. They take the lowest calculated coverage, which can be below the measured one. In r²SCAN+rVV10, eight changes of a work function, ionisation energy or electron affinity were off by a mean 38% (0.51 eV, against a mark of 25%), and 11 of 12 measured signs were right. The largest error was 87% (2.6 eV), for O on diamond, where the search found a rebuilt layer that the real surface needn't have. Against nine measured enthalpies of reactions among main-group gases, the bare electronic energies were off by a mean 2% (0.16 eV) in r²SCAN+rVV10, 8% in RPBE, 5% in rev-vdW-DF2 and 2% in HSE06. Against four of tungsten's fluorides, which also lack spin–orbit coupling, r²SCAN+rVV10 overbound by a mean 7% (0.9 eV). Removal energies haven't been checked against measurements, and aren't etch rates. They can jump by several eV between coverages, with how well the hole heals. Of about 1,600 whose remaining atoms another calculation also reached, a fifth were over 10% lower with the rest in its lowest known form. RPBE's removal energies can be far below the others'. In one test each on Si, TiN and HfO₂, relaxing the slabs in RPBE at its own volume raised them by 1, 5 and 19% (up to 0.65 eV), which closed under a fifth of that difference. A second search, twice as hard and from another seed, ended over 0.05 eV a cell above or below the first in 3 of 78 plain overlayers, and in 33 of 76 rebuilt layers. Those 33 differed by a median 3% of the mean reaction energy (0.04 eV), and four by over 10%. On the same structures and one k-point, VASP differed from our DFT code by a mean 0.7% in both 173 reaction energies (0.01 eV) and 100 removal energies (0.03 eV). ", "doubts": ["Some of these results are doubtful; see the notes after them."], "lowest_structure_in_r²SCAN+rVV10": "The added atoms lie on the surface, and break none of its back bonds. These changes count from a shifted, turned or mirrored copy of the starting surface, which is nearer to this structure.", "reaction_energies_eV (negative is downhill)": [{"reaction": "1/2 F₂(g) → F(surface)", "mean_from_the_starting_surface": {"r²SCAN+rVV10": -4.79, "RPBE": -4.31, "rev-vdW-DF2": -4.5}, "methods_on_its_sign": "they agree", "mean_from_2_to_4_in_the_cell": {"r²SCAN+rVV10": -4.79, "RPBE": -4.28, "rev-vdW-DF2": -4.5}}, {"reaction": "F(g) → F(surface)", "mean_from_the_starting_surface": {"r²SCAN+rVV10": -5.65, "RPBE": -5.29, "rev-vdW-DF2": -5.68}, "methods_on_its_sign": "they agree"}, {"reaction": "HF(g) → F(surface) + 1/2 H₂(g)", "mean_from_the_starting_surface": {"r²SCAN+rVV10": -1.97, "RPBE": -1.61, "rev-vdW-DF2": -1.79}, "methods_on_its_sign": "they agree"}], "taking_off_an_atom": {"about": "The energy to take one atom of the surface into the gas, alone or with ligands from within 5 Å. PET-MAD-S ranked up to 12 unlike atoms that have enough within that reach, mostly with only their own and the nearest others, and DFT relaxed what the easiest of those left behind. That had no further search, so each value is an upper bound on its reaction's energy in this cell. A lone atom was taken from a modified site. Bonds and moves are net changes, since a like atom can drop into the hole. Only these products were tried.", "from_this_surface": [{"leaves_as": "WF(g)", "its_unpaired_electrons_in_r²SCAN+rVV10": 5, "energy_eV": {"r²SCAN+rVV10": 8.56, "RPBE": 7.44, "rev-vdW-DF2": 8.66}, "methods_on_the_sign": "they agree", "bonds_cut": {"W–W": 6}, "its_ligands": "It had 1 of its 1 ligand already.", "atoms_tried": 5, "largest_move_of_the_rest_Å": 0.19, "doubts": ["Some of these results are doubtful; see the notes after them."], "notes_on_the_results": {"doubts": ["It's magnetic in r²SCAN+rVV10 (6.4 μB over all atoms) but hardly or not at all in RPBE, so that may be r²SCAN's known excess of magnetism."]}}, {"leaves_as": "WF₄(g)", "its_unpaired_electrons_in_r²SCAN+rVV10": 0, "energy_eV": {"r²SCAN+rVV10": 8.64, "RPBE": 6.91, "rev-vdW-DF2": 7.76}, "methods_on_the_sign": "they agree", "bonds_cut": {"W–W": 6, "W–F": 3}, "its_ligands": "It had 1 of its 4 ligands, and took 3 from other atoms.", "atoms_tried": 1, "largest_move_of_the_rest_Å": 0.19, "doubts": ["Some of these results are doubtful; see the notes after them."], "notes_on_the_results": {"doubts": ["It's magnetic in r²SCAN+rVV10 (6.3 μB over all atoms) but hardly or not at all in RPBE, so that may be r²SCAN's known excess of magnetism."]}}], "from_the_starting_surface": [{"leaves_as": "W(g)", "its_unpaired_electrons_in_r²SCAN+rVV10": 6, "energy_eV": {"r²SCAN+rVV10": 8.8, "RPBE": 7.91, "rev-vdW-DF2": 9.04}, "methods_on_the_sign": "they agree", "bonds_cut": {"W–W": 6}, "atoms_tried": 3, "largest_move_of_the_rest_Å": 0.24, "doubts": ["Some of these results are doubtful; see the notes after them."], "notes_on_the_results": {"doubts": ["It's magnetic in r²SCAN+rVV10 (6.3 μB over all atoms) but hardly or not at all in RPBE, so that may be r²SCAN's known excess of magnetism."]}}]}, "the_modified_layer": {"about": "All in r²SCAN+rVV10, as means over each group. For the surface's own atoms, two numbers are the values before and after the modification. Bonds are judged by distance. A back bond joins two of the starting surface's atoms, other than H and terminal groups, and counts as broken once it's 25% longer or another atom has gone into it. ICOHP (more negative for a stronger covalent bond, and not a bond energy) and the bond order ICOBI come from our DFT code's own, still provisional projection, and compare only between bonds of the same elements. Bader's charges are left out where their basins are in doubt. Löwdin's depend on the projection, and show only trends.", "added_atoms": [{"atoms": "4 F, bonded to 1 W", "height_over_those_Å": 1.86, "Bader_charge_e": -0.65, "Löwdin_charge_e": -0.43, "F–W": {"length_Å": 1.872, "ICOHP_eV": -6.18, "ICOBI": 0.69}}], "lowest_and_highest_added_atom_over_the_starting_top_Å": [1.92, 1.92], "mean_distance_to_the_nearest_like_added_atom_Å": {"F": 3.2}, "the_surface's_atoms": [{"atoms": "4 W, bonded to 1 F of the added atoms", "rise_Å": 0.06, "Bader_charge_e": [-0.11, 0.56], "change_of_Löwdin_charge_e": 0.44, "back_bonds_an_atom": {"before": 6.0, "kept": 6.0}, "kept_back_bonds": {"to": "W", "length_Å": [2.73, 2.779], "ICOHP_eV": [-2.53, -2.32], "ICOBI": [0.614, 0.549]}}], "broken_back_bonds_in_the_cell": 0, "the_cell's_net_and_summed_absolute_moments_μB": {"before": [5.12, 6.1], "after": [5.6, 6.6], "note": "5.9 of that last sum lies on the held atoms at the slab's back, and not in the modified layer."}}, "levels_eV": {"work_function_before_and_after": {"r²SCAN+rVV10": [4.43, 5.51], "RPBE": [4.17, 5.25], "rev-vdW-DF2": [4.57, 5.66]}, "its_change": {"r²SCAN+rVV10": 1.08, "RPBE": 1.07, "rev-vdW-DF2": 1.08}}, "other_structures": {"others_that_r²SCAN+rVV10_relaxed_to_within_0.01_to_0.2_eV_a_cell": 5, "some_with_other_sites_or_bonds (which needn't be the next lowest)": [{"r²SCAN+rVV10_energy_above_this_one_eV_a_cell": 0.13, "added_atoms": "3 F bonded to 1 W; 1 F bonded to 2 W. Broken bonds of the surface's own: 0."}]}, "structure": {"about": "Relaxed in r²SCAN+rVV10, in Cartesian Å, and without its 32 deepest atoms.", "cell": [[8.942, 0.0, 0.0], [0.0, 8.942, 0.0], [0.0, 0.0, 29.0]], "added": ["F 0.02 2.24 13.29", "F 0.02 6.71 13.29", "F 6.68 4.47 13.29", "F 6.68 8.94 13.29"], "others": ["W 6.88 4.47 11.42", "W 8.76 6.71 11.42", "W 8.76 2.24 11.42", "W 6.88 0.00 11.42", "W 4.20 6.71 11.37", "W 4.20 2.24 11.37", "W 2.51 4.47 11.37", "W 2.51 8.94 11.37", "W 4.51 0.00 9.90", "W 4.51 4.47 9.90", "W 2.19 2.24 9.90", "W 2.19 6.71 9.90", "W 0.02 0.00 9.89", "W 6.68 6.71 9.89", "W 6.68 2.24 9.89", "W 0.02 4.47 9.89", "W 2.24 4.47 8.30", "W 4.47 2.24 8.30", "W 2.24 0.00 8.30", "W 4.47 6.71 8.30", "W 8.92 2.24 8.29", "W 6.72 4.47 8.29", "W 8.92 6.71 8.29", "W 6.72 0.00 8.29"]}, "notes_on_the_results": {"doubts": ["It's magnetic in r²SCAN+rVV10 (6.6 μB over all atoms) but hardly or not at all in RPBE, so that may be r²SCAN's known excess of magnetism.", "Of the starting surface: It's magnetic in r²SCAN+rVV10 (6.1 μB over all atoms) but hardly or not at all in RPBE, so that may be r²SCAN's known excess of magnetism."]}, "run_times": ["r²SCAN+rVV10 relaxation of the starting surface in our DFT code, with other functionals' single points (56 atoms): 7,094 s on 16 vCPUs (AMD EPYC 9755).", "r²SCAN+rVV10 relaxations of a gas in our DFT code, with other functionals' single points, 7 runs (1 to 5 atoms): 29 to 1,881 s each on 8 vCPUs (AMD EPYC).", "r²SCAN+rVV10 relaxations with the treatment undone, in our DFT code (56 atoms): 942 s on 32 vCPUs (AMD EPYC).", "r²SCAN+rVV10 relaxations of the surfaces that products leave behind, in our DFT code, with other functionals' single points, 2 runs (55 to 58 atoms): 1,364 to 6,062 s each on 32 vCPUs (AMD EPYC, Intel Xeon).", "basin hopping on the learned potentials PET-MAD-XS and PET-MAD-S (1.6), 2 runs (60 atoms): 404 to 640 s each on 16 vCPUs (AMD EPYC, Intel Xeon).", "r²SCAN+rVV10 relaxations of a coverage's candidates in our DFT code, with other functionals' single points, 2 runs (60 atoms): 7,992 to 19,920 s each on 32 vCPUs (AMD EPYC, Intel Xeon 6975P-C).", "a look for atoms to remove, on the learned potential PET-MAD-S (1.6): 18 s on 32 vCPUs (AMD EPYC 9755)."]}